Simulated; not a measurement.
{"formula": "Sr3Co2O5Cl2", "space_group": "Imm2", "property": "dielectric response", "method": {"name": "r²SCAN+U (U = 2.3 eV on Co) finite displacements for the vibrations and the Born charges, by forces and Berry phases, and HSE06 perturbation theory for the electronic permittivity, at 0 K, in its magnetic order and averaged over that order's domains", "program": "dft", "known_error": "In our tests of this method on magnetic insulators in which HSE06 gave a value, most of them with a U, the electronic permittivity was typically 5% from the measured one (12 crystals, whose mean errors reached 10%), and the static one typically 7% (15, many measured at room temperature, whose mean errors reached 21%)."}, "notes": ["Perturbation theory here doesn't take r²SCAN with spin, so the electronic permittivity is HSE06's, on the same structure.", "The indices and the reflectance, at normal incidence, hold well below the gap and above the vibrations, and the polarisability is by Clausius and Mossotti's relation. A single permittivity is a mean over directions, and the single index and the reflectance follow from the mean electronic permittivity. The principal indices are listed lowest first, and the birefringence is their spread.", "Tensors have x along a and y in the plane of a and b, and a Born tensor is that of the atom at its site's listed position, with a row for each direction of the field. An element's sites are numbered in the structure's order.", "The listed frequencies are harmonic, at Γ and transverse, with each degenerate set given once. Stability away from Γ wasn't calculated.", "The static permittivity is for a cell that keeps its shape, so it leaves out any part from a piezoelectric strain.", "The remaining notes are on the crystal's structure and ground state.", "In our tests on oxides, the gap in r²SCAN with a U missed measured ones by 0.5 eV on average, and was about as often too wide as too narrow.", "r²SCAN+U can choose the wrong magnetic order, or give one to a crystal that really has none.", "With a U, an order of the d orbitals can distort a crystal far more than it really does."], "caution": "Some of these results are doubtful; see the notes after them.", "structure": {"cell": {"a": 4.075, "b": 23.987, "c": 3.76}, "sites": [["Sr", "2a", 0, 0, 0], ["Sr", "4d", 0, 0.1552, 0.0044], ["Co", "4d", 0, 0.4218, 0.0071], ["O", "2b", 0, 0.5, 0.973], ["O", "4d", 0, 0.0847, 0.5039], ["O", "4d", 0, 0.4076, 0.4985], ["Cl", "4d", 0, 0.2961, 0.0031]], "relaxed_in": "r²SCAN+U (U = 2.3 eV on Co)", "starting_structure": "a measured one from the Crystallography Open Database"}, "values": {"static_permittivity": 19.9, "electronic_permittivity": 4.65, "ionic_permittivity": 15.3, "refractive_index": 2.16, "principal_refractive_indices": [2.007, 2.147, 2.305], "birefringence": 0.298, "reflectance_below_the_gap": 0.134, "electronic_polarisability_Å3_per_formula_unit": 24.1, "static_permittivity_tensor": [[22.3, 0, 0], [0, 15.3, 0], [0, 0, 22.2]], "electronic_permittivity_tensor": [[4.61, 0, 0], [0, 4.03, 0], [0, 0, 5.31]], "born_charges_e": [{"site": "Sr1", "mean": 2.1, "tensor": [[2.4, 0, 0], [0, 1.4, 0], [0, 0, 2.5]]}, {"site": "Sr2", "mean": 2.61, "tensor": [[2.47, 0, 0], [0, 2.96, -0.03], [0, -0.02, 2.4]]}, {"site": "Co", "mean": 3.95, "tensor": [[4.13, 0, 0], [0, 2.42, 0.11], [0, 0.5, 5.29]]}, {"site": "O1", "mean": -1.93, "tensor": [[-1.73, 0, 0], [0, -2.23, 0], [0, 0, -1.81]]}, {"site": "O2", "mean": -2.5, "tensor": [[-3.81, 0, 0], [0, -1.6, -0.1], [0, 0.06, -2.07]]}, {"site": "O3", "mean": -2.75, "tensor": [[-1.87, 0, 0], [0, -1.59, -0.07], [0, -0.16, -4.79]]}, {"site": "Cl", "mean": -1.4, "tensor": [[-1.26, 0, 0], [0, -1.78, 0], [0, 0, -1.16]]}], "infrared_active_frequencies_cm-1": [63, 84, 87, 109, 109, 141, 143, 150, 163, 172, 177, 185, 186, 189, 210, 218, 261, 269, 270, 275, 300, 301, 372, 452, 482, 534, 542, 714], "permittivity_that_each_adds": [0.24, 0.84, 1.4, 0.1, 2.28, 0.1, 0.15, 0.05, 0.01, 1.19, 0.6, 0.6, 0.46, 0.0, 0.1, 1.72, 0.0, 1.96, 0.25, 0.56, 0.0, 1.36, 0.45, 0.02, 0.17, 0.0, 0.61, 0.05], "other_optical_frequencies_cm-1": [70, 169, 199, 262, 477], "highest_polar_longitudinal_frequency_cm-1": 731}, "ground_state": {"method": "r²SCAN+U", "program": "dft", "energy_above_hull_meV_per_atom": 16, "magnetic_order": "antiferromagnetic"}, "notes_on_the_results": {"notes": ["Of the 15.3 that the ions add to the mean permittivity, 2.28 comes from the vibration at 109 cm⁻¹ (kinetic energy 60% Cl and 36% Sr), 1.96 from that at 269 cm⁻¹ (86% O) and 1.72 from that at 218 cm⁻¹ (66% O and 32% Co). The lowest vibration that adds 0.1 or more is at 63 cm⁻¹ (55% Sr, 20% Co, 13% Cl and 11% O), and adds 0.24. The polar vibrations' mean frequency, weighted by what each adds and taken over inverse squares, is 141 cm⁻¹.", "The lowest optical vibration's kinetic energy is 55% Sr, 20% Co, 13% Cl and 11% O, and the highest one's 93% O.", "Where the gap without exact exchange is narrow or closed, as it is here, HSE06's electronic permittivity can be far off.", "Whether it has a gap depends on its magnetic state, since it is a metal in at least one other that was tried.", "For comparison, the crystal was relaxed again and calculated wholly in PBEsol, with a U of 3.32 eV on Co. Its volume there is 2.6% smaller. Its gap on the k-mesh is then 0.97 eV. That gives a mean electronic permittivity of 7.16 and a static one of 26.8, with the lowest vibration at 57 cm⁻¹. That relaxation, and any run in PBEsol with phonons or Berry phases, count in this record's times, but not in its values.", "The remaining notes are on the crystal's structure and ground state.", "The crystal's relaxation began in space group I4/mmm with 12 atoms in the primitive cell, and didn't keep that symmetry."]}, "run_times": {"this_property": ["r²SCAN+U finite-difference Γ-point phonons with their ground state (24 atoms, 50 k-points, spin-polarised): 29 min on 16 vCPUs (AMD EPYC).", "r²SCAN+U single point with Berry-phase polarisation, 73 runs (24 atoms, 108 k-points, spin-polarised): 36 s to 3.8 min each on 16 vCPUs (AMD EPYC), summing to 85 min.", "HSE06 single point (24 atoms, 16 k-points, spin-polarised): 26 min on 16 vCPUs (AMD EPYC).", "HSE06 DFPT permittivity and Born charges with their ground state (24 atoms, 16 k-points, further k-points of its own for the field's response, spin-polarised): 14 min on 32 vCPUs (AMD EPYC).", "PBEsol+U single point, 3 runs (24 atoms, spin-polarised): from 15 s (32 k-points) to 32 s (120 k-points) on 16 vCPUs (AMD EPYC), summing to 62 s.", "PBEsol+U single point, 2 runs (24 atoms, 15 k-points, spin-polarised, light settings): 17 to 18 s each on 4 vCPUs (AMD EPYC).", "PBEsol+U search for the lowest filling of the orbitals, 2 runs (24 atoms, 9 k-points, spin-polarised, light settings): 13 to 59 s each on 4 vCPUs (AMD EPYC).", "PBEsol+U relaxation, 2 runs (24 atoms, spin-polarised): 35 s (100 k-points, 2 steps) and 43 s (60 k-points, 9 steps) on 16 vCPUs (AMD EPYC).", "PBEsol+U single point with band energies, 4 runs (24 atoms, 100 k-points, spin-polarised): from 31 s (bands at 17 k-points) to 81 s (bands at 141 k-points) on 16 vCPUs (AMD EPYC), summing to 3.9 min.", "PBEsol+U DFPT Γ-point phonons, permittivity and Born charges with their ground state (24 atoms, 72 k-points, 320-point k-mesh for the field's response in a reduced basis, spin-polarised): 2.3 h on 32 vCPUs (AMD EPYC).", "Together these used 119 vCPU-hours."]}}